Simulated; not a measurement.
{"formula": "Bi12GeO20", "space_group": "I23", "property": "relaxed structure and ground state", "method": {"name": "optB88-vdW", "program": "VASP 6.6.1", "in_general": "The crystal is relaxed with density functional theory in VASP, a plane-wave PAW code, using optB88-vdW, a nonlocal van der Waals functional, with spin. DFT starts from a learned potential's guess (PET-MAD or PET-OMat) where that lies near the starting structure, and from the starting structure too where the guess goes far. A few collinear magnetic orders are tried wherever a moment survives, and the relaxation keeps the starting symmetry unless such an order lowers it. All this is at 0 K, for perfectly ordered crystals, without zero-point energy, spin–orbit coupling or a Hubbard U. VASP gives the energies, forces and stresses, and our own optimiser moves the atoms and the cell, with the stress corrected for the finite cutoff.", "caveats": ["Spin–orbit coupling, which is left out, may narrow this gap. In our tests on 266 insulators with bismuth, pooled over methods from PBE and r²SCAN to hybrids and G₀W₀, it took 0.45 eV off the gap in the median, and up to 1.7."]}, "values": {"volume_Å3_per_atom": 16.22, "density_g_per_cm3": 9.0, "formation_energy_eV_per_atom": -1.439, "band_gap_eV": 2.42, "least_direct_gap_eV": 2.75, "magnetic_order": "none"}, "structure": {"cell": {"a": 10.229}, "sites": [["Bi", "24f", 0.0147, 0.1763, 0.6811], ["Ge", "2a", 0, 0, 0], ["O", "8c", 0.1012, 0.1012, 0.1012], ["O", "8c", 0.3048, 0.3048, 0.3048], ["O", "24f", 0.0123, 0.3674, 0.2463]], "relaxed_in": "optB88-vdW", "starting_structure": "a measured one from the Crystallography Open Database", "before_relaxation": {"space_group": "I23", "cell": {"a": 10.145}, "sites": [["Bi", "24f", 0.0157, 0.1759, 0.6816], ["Ge", "2a", 0, 0, 0], ["O", "8c", 0.0977, 0.0977, 0.0977], ["O", "8c", 0.3019, 0.3019, 0.3019], ["O", "24f", 0.0145, 0.3655, 0.2477]]}}, "measured": ["Measured at an unlisted temperature: a = 10.145 Å (Abrahams et al., Journal of Chemical Physics 47, 4034, 1967; COD 1534137). The relaxed volume is 2.5% larger. In the measured cell, the relaxed fractional coordinates put every atom within 0.07 Å of its measured place. One Ge atom's 4 nearest O in the measured crystal lie at a mean of 1.72 Å, and in the relaxed one the same atoms lie at a mean of 1.79 Å. Either the calculation or the measurement may be at fault, since published coordinates are often much less sure than the cell."], "notes_on_the_results": {"notes": ["Relaxed Bi₁₂GeO₂₀: space group I23, 33 atoms in the primitive cell, 16.22 Å³ per atom, 9.00 g/cm³", "Neighbours: Bi has 5 O (3 at 2.11 to 2.25 and 2 at 2.61 to 2.64 Å) [1 more O at 3.09 Å]. Ge has 4 O at 1.79 Å [GeO₄ tetrahedron]. O1 has 1 Ge at 1.79 Å and 3 Bi at 2.64 Å. O2 has 3 Bi at 2.25 Å. O3 has 3 Bi (1 at 2.11, 1 at 2.25 and 1 at 2.61 Å, the nearest two 118° apart). The shortest Bi–Bi distance is 3.62 Å and Bi–Ge 3.73 Å.", "Formation energy: −1.439 eV per atom, from rhombohedral Bi (space group R-3m), Ge (space group Fd-3m) and O₂ molecules.", "Magnetism: no moments survive from a start with parallel spins.", "Band gap (optB88-vdW): 2.42 eV, indirect, from Γ to H. The least direct gap is 2.75 eV, at a point near k = (0.6, 0.04, 0). Spin–orbit coupling, which is left out, may narrow this gap. In our tests on 266 insulators with bismuth, pooled over methods from PBE and r²SCAN to hybrids and G₀W₀, it took 0.45 eV off the gap in the median, and up to 1.7. Here k is in the reciprocal axes of the conventional cell."]}, "run_times": {"this_calculation": ["VASP, optB88-vdW single point (33 atoms, 2×2×2 k-mesh, spin-polarised, light settings): 2.3 min on 32 vCPUs (AMD EPYC).", "The learned potential PET-OMat, finite-difference Hessian to precondition DFT's relaxation, 2 runs (33 atoms): 11 to 12 s each on 4 vCPUs (AMD EPYC).", "VASP, optB88-vdW relaxation, 2 runs (33 atoms): 4.9 min (2×2×2 k-mesh, 4 steps) and 8.2 min (32 k-points, 3 steps) on 32 vCPUs (Intel Xeon).", "VASP, optB88-vdW single point with band energies (33 atoms, 3×3×3 k-mesh, bands at 100 k-points): 18 min on 32 vCPUs (AMD EPYC).", "Together these used 18 vCPU-hours."]}}